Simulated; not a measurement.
{"formula": "MnMoO4", "space_group": "C2/m", "property": "electronic permittivity and Born charges", "method": {"name": "HSE06 perturbation theory, with the ions held, on the structure from r²SCAN+U (U = 1.7 eV on Mn and 2.7 eV on Mo), in its magnetic order", "program": "dft", "known_error": "In our tests of HSE06 on 15 magnetic insulators, beside four in which it gave no value or didn't finish, the electronic permittivity was typically 6% from the measured one, and no crystal's mean error was much over 10%, except in two compounds of Eu, whose values were 20 and 51% too high."}, "notes": ["The indices and the reflectance, at normal incidence, hold well below the gap and above the vibrations, and the polarisability is by Clausius and Mossotti's relation. A single permittivity is a mean over directions, and the single index and the reflectance follow from the mean electronic permittivity. The principal indices are listed lowest first, and the birefringence is their spread.", "Tensors have x along a and y in the plane of a and b, and a Born tensor is that of the atom at its site's listed position, with a row for each direction of the field. An element's sites are numbered in the structure's order.", "The structure's stability wasn't tested in HSE06.", "The remaining notes are on the crystal's structure and ground state.", "A real form can lie above another if it is made at high pressure or temperature. DFT can also misrank two forms, as r²SCAN puts rutile above anatase, and hcp Co above bcc.", "In our tests on oxides of divalent Mn or Ni, the gap in r²SCAN with a U was mostly too narrow, by up to 1.8 eV.", "r²SCAN+U can choose the wrong magnetic order, or give one to a crystal that really has none."], "structure": {"cell": {"a": 10.531, "b": 9.528, "c": 7.174, "beta": 106.48}, "sites": [["Mn", "4g", 0, 0.1835, 0], ["Mn", "4i", 0.2058, 0, 0.3628], ["Mo", "4h", 0, 0.2501, 0.5], ["Mo", "4i", 0.2696, 0, 0.9057], ["O", "4i", 0.1424, 0, 0.0367], ["O", "4i", 0.1995, 0, 0.652], ["O", "8j", 0.0419, 0.1531, 0.3094], ["O", "8j", 0.1361, 0.348, 0.03], ["O", "8j", 0.1378, 0.3539, 0.6073]], "relaxed_in": "r²SCAN+U (U = 1.7 eV on Mn and 2.7 eV on Mo)", "starting_structure": "a measured one from the Crystallography Open Database"}, "values": {"electronic_permittivity": 3.65, "refractive_index": 1.91, "principal_refractive_indices": [1.88, 1.883, 1.967], "birefringence": 0.087, "reflectance_below_the_gap": 0.098, "electronic_polarisability_Å3_per_formula_unit": 9.66, "electronic_permittivity_tensor": [[3.74, 0, -0.16], [0, 3.55, 0], [-0.16, 0, 3.66]], "born_charges_e": [{"site": "Mn1", "mean": 2.92, "tensor": [[2.8, 0, -0.19], [0, 3.0, 0], [0.01, 0, 2.97]]}, {"site": "Mn2", "mean": 2.92, "tensor": [[3.2, 0, -0.1], [0, 2.81, 0], [-0.21, 0, 2.76]]}, {"site": "Mo1", "mean": 4.16, "tensor": [[4.51, 0, -0.35], [0, 3.96, 0], [-0.18, 0, 4.02]]}, {"site": "Mo2", "mean": 4.18, "tensor": [[4.12, 0, 0.03], [0, 3.97, 0], [-0.2, 0, 4.45]]}, {"site": "O1", "mean": -2.26, "tensor": [[-3.11, 0, 1.04], [0, -1.52, 0], [1.12, 0, -2.15]]}, {"site": "O2", "mean": -1.73, "tensor": [[-0.9, 0, -0.28], [0, -0.87, 0], [-0.27, 0, -3.41]]}, {"site": "O3", "mean": -1.99, "tensor": [[-1.77, 0.83, 0.93], [0.73, -1.67, -0.71], [0.62, -0.66, -2.54]]}, {"site": "O4", "mean": -1.56, "tensor": [[-1.48, -1.22, -0.34], [-0.98, -2.36, -0.51], [-0.29, -0.47, -0.84]]}, {"site": "O5", "mean": -1.55, "tensor": [[-2.06, -1.06, -0.67], [-1.13, -1.64, -0.53], [-0.47, -0.34, -0.94]]}]}, "measured": ["Measured: refractive index 2.11 (mean index, strongly birefringent)."], "ground_state": {"method": "r²SCAN+U", "program": "dft", "energy_above_hull_meV_per_atom": 17, "magnetic_order": "antiferromagnetic"}, "notes_on_the_results": {"notes": ["The remaining notes are on the crystal's structure and ground state.", "The crystal lies 17 meV per atom above another structure of this formula, one from the Materials Project in space group P2/c."]}, "run_times": {"this_property": ["HSE06 single point (48 atoms, 9 k-points, spin-polarised): 2.5 min on 16 vCPUs (Intel Xeon).", "HSE06 DFPT permittivity and Born charges with their ground state (48 atoms, 9 k-points, further k-points of its own for the field's response, spin-polarised): 30 min on 32 vCPUs (Intel Xeon).", "Together these used 17 vCPU-hours."]}}